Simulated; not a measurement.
{"formula": "C19H19NO", "space_group": "Cc", "property": "spin–orbit splittings at the band edges", "method": {"name": "r²SCAN with spin–orbit coupling", "program": "dft", "known_error": "In our tests on 11 semiconductors with no atom heavier than tellurium, r²SCAN's split-off energies were typically 5% under the measured ones (in Carrier and Wei, arXiv:cond-mat/0403409), while its gaps are usually too narrow, and its spin splittings have had only one test against measurement (Sakano et al., arXiv:1205.3005)."}, "notes": ["The bands, and so the gap, were made self-consistent with spin–orbit coupling, with no atom moved.", "Coordinates of k are in the reciprocal axes of the conventional cell.", "The remaining notes are on the crystal's structure and ground state.", "In a crystal of molecules, the gap in r²SCAN+rVV10 was typically 35 to 45% narrower than by G₀W₀ in our tests."], "values": {"r²SCAN_gap_without_the_coupling_eV": 3.56, "r²SCAN_gap_with_the_coupling_eV": 3.56, "valence_top_at": "Γ", "conduction_bottom_at": "zone-boundary point k = (1, 0, 0)", "valence_spin_splitting_meV": 0, "valence_spin_splitting_coefficient_α_eV_Å": "under 0.05", "conduction_spin_splitting_meV": 0, "conduction_spin_splitting_coefficient_α_eV_Å": "under 0.05"}, "structure": {"cell": {"a": 12.096, "b": 10.13, "c": 11.22, "beta": 97.5}, "sites": [["C", "4a", 0, 0.0102, 0], ["C", "4a", 0.0169, 0.3861, 0.8409], ["C", "4a", 0.0316, 0.123, 0.4416], ["C", "4a", 0.0442, 0.4529, 0.4974], ["C", "4a", 0.0638, 0.4211, 0.9562], ["C", "4a", 0.1134, 0.0526, 0.0707], ["C", "4a", 0.1534, 0.1467, 0.4981], ["C", "4a", 0.159, 0.0802, 0.622], ["C", "4a", 0.1947, 0.0851, 0.98], ["C", "4a", 0.2273, 0.0532, 0.4354], ["C", "4a", 0.2638, 0.4672, 0.2545], ["C", "4a", 0.2856, 0.4085, 0.7098], ["C", "4a", 0.3143, 0.3564, 0.2129], ["C", "4a", 0.3597, 0.3955, 0.6257], ["C", "4a", 0.3871, 0.371, 0.1274], ["C", "4a", 0.4126, 0.4949, 0.0832], ["C", "4a", 0.4488, 0.2688, 0.9623], ["C", "4a", 0.4536, 0.0204, 0.2717], ["C", "4a", 0.478, 0.1333, 0.9219], ["H", "4a", 0.0269, 0.112, 0.344], ["H", "4a", 0.0283, 0.2889, 0.8041], ["H", "4a", 0.0789, 0.4221, 0.5867], ["H", "4a", 0.1045, 0.1311, 0.1355], ["H", "4a", 0.115, 0.3524, 0.0135], ["H", "4a", 0.1058, 0.1261, 0.6817], ["H", "4a", 0.1561, 0.1473, 0.9065], ["H", "4a", 0.1796, 0.2496, 0.4976], ["H", "4a", 0.2129, 0.0622, 0.3377], ["H", "4a", 0.2071, 0.4563, 0.3211], ["H", "4a", 0.244, 0.0746, 0.6685], ["H", "4a", 0.2457, 0.3213, 0.7405], ["H", "4a", 0.2674, 0.1376, 0.0244], ["H", "4a", 0.298, 0.2582, 0.2451], ["H", "4a", 0.3154, 0.074, 0.4643], ["H", "4a", 0.368, 0.2952, 0.912], ["H", "4a", 0.3788, 0.2977, 0.5939], ["H", "4a", 0.4158, 0.045, 0.1814], ["H", "4a", 0.4714, 0.4162, 0.4314], ["O", "4a", 0.4338, 0.2591, 0.0874], ["N", "4a", 0.4339, 0.1008, 0.8103]], "relaxed_in": "r²SCAN+rVV10", "starting_structure": "a measured one from the Crystallography Open Database"}, "ground_state": {"method": "r²SCAN+rVV10", "program": "dft", "energy_above_hull_meV_per_atom": 162, "magnetic_order": "none"}, "notes_on_the_results": {"notes": ["Without the coupling, neither edge is a threefold level that lies clear of the other bands, so no split-off energy is given.", "Spins at the valence edge: the band's two branches lie within 1 meV of each other. Near Γ they have no splitting that is linear in k, or one with a coefficient under 0.05 eV Å.", "Spins at the conduction edge: the band's two branches lie within 1 meV of each other. Near the zone-boundary point k = (1, 0, 0) they have no splitting that is linear in k, or one with a coefficient under 0.05 eV Å.", "The remaining notes are on the crystal's structure and ground state.", "Its volume ends 5% smaller than in the measured structure from which it began. The calculation leaves out thermal and zero-point expansion."]}, "run_times": {"this_property": ["r²SCAN single point, 2 runs (80 atoms): 18 s (16 k-points) and 24 s (60 k-points) on 16 vCPUs.", "r²SCAN single point with band energies, 2 runs (80 atoms, 16 k-points): 19 s (bands at 10 k-points) and 45 s (bands at 52 k-points) on 16 vCPUs (Intel Xeon).", "r²SCAN+SOC single point with band energies (80 atoms, 16 k-points, with a search for the band edges over many further k-points): 2.2 min on 16 vCPUs (AMD EPYC).", "Together these used 63 vCPU-minutes."]}}